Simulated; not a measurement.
{"formula": "Mg2Pd4Ga3", "space_group": "C2/m", "property": "surface energy and work function", "of": {"face": "(2 0 -3)", "termination": "Ga, with Pd at 0.29 Å beneath it as cut"}, "method": {"name": "r²SCAN on a slab", "program": "dft", "known_error": "In our r²SCAN tests, work functions were 0.2 eV too low on average and up to 0.7 (37 faces of 16 crystals), and five elements' mean surface energies within 21% of measurement; compounds' are untested."}, "notes": ["The surface stress is rough: in our test on one face of a metal, it went from 0.8 to 1.9 N/m with the mesh and the thickness.", "The cut breaks 17.3 Mg–Ga (2.99 to 3.30 Å), 13.8 Pd–Ga (2.53 to 2.69 Å), 10.4 Mg–Pd (2.69 to 2.77 Å) and 5.2 Pd–Pd (3.09 to 3.16 Å) bonds per nm², for the two new faces together.", "The slab is bare and stoichiometric. A learned potential (PET-OMat) chose its cut and starting positions, from which r²SCAN relaxed it. A reconstruction may have been missed, and no other thickness was tried."], "structure": {"cell": {"a": 7.607, "b": 4.486, "c": 8.358, "beta": 100.18}, "sites": [["Mg", "4i", 0.3685, 0, 0.225], ["Pd", "4i", 0.0494, 0, 0.3242], ["Pd", "4i", 0.3162, 0, 0.8985], ["Ga", "2a", 0, 0, 0], ["Ga", "4i", 0.2646, 0, 0.5914]], "relaxed_in": "r²SCAN", "starting_structure": "a calculated one from the Alexandria database", "slab": {"atoms": 45, "thickness_A": 12.1, "surface_cell": {"a": 4.49, "b": 13.09, "gamma": 99.9}}}, "values": {"surface_energy_J_per_m2": 0.95, "work_function_eV": 4.27, "tensile_surface_stress_averaged_over_directions_N_per_m": 2.2, "outer_atoms_move_out_from_slab_middle_A": {"Ga": -0.17}}, "ground_state": {"method": "r²SCAN", "program": "dft", "energy_above_hull_meV_per_atom": 13, "magnetic_order": "none"}, "run_times": {"this_property": ["The learned potential PET-OMat, first guess at the structure, which DFT may not use (9 atoms): 7 s on 4 vCPUs (AMD EPYC).", "The learned potential PET-OMat, screening and relaxations of candidate slabs, 3 runs (at most 112 atoms): from 38 s (1 face) to 7.0 min (18 faces) on 16 vCPUs (AMD EPYC), summing to 8.6 min.", "r²SCAN relaxation in a fixed cell, 3 runs (45 atoms, cell with vacuum, 5 steps): from 75 s to 2.1 min (both of those: 27 k-points) on 16 vCPUs, summing to 4.7 min.", "r²SCAN single point, 6 runs: from 26 s (9 atoms, 1,624 k-points) to 2.4 min (9 atoms, 1,612 k-points) on 16 vCPUs, summing to 8.6 min.", "Together these used 5.8 vCPU-hours.", "These runs were for 3 cuts of its faces together."]}}